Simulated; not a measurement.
{"formula": "Sc2Au17", "space_group": "R-3m", "property": "relaxed structure and formation energy", "method": {"name": "r²SCAN", "program": "dft", "known_error": "On alloys and other crystals with few anions or none in our tests, it missed measured formation enthalpies by 0.05 eV per atom and volumes by 1.5% on average. Its competing phases and elements may have used any of our builds. Put on one zero, their energies agreed within 0.13 meV per atom in nine of ten, but about one magnetic run in fifty ended in another state."}, "notes": ["DFT took every step of the relaxation. No distortion of lower symmetry was looked for, except any that an order of spins or orbitals brings, so the crystal may be unstable against one.", "The values with spin–orbit coupling rest on a further run, with no atom moved and the spins started along c. All the others leave it out.", "The hull is built from a list of measured and predicted phases of these elements, in the same method. Most of those were relaxed by a learned potential and then loosely by DFT, which in a few left the potential's cell as it was.", "In our tests the cohesive energies of 22 transition metals missed by 0.4 eV per atom on average, and a compound carries its elements' errors in proportion.", "The states at the Fermi level are averaged over about 0.1 eV.", "A label such as Au1 counts that element's sites, in the structure's order.", "The formation energy is relative to hcp Sc (ferromagnetic in r²SCAN, unlike the real metal; the moments lower that metal by about 40 meV per Sc atom) and fcc Au.", "Our list of phases has no other structure of this formula, so none was compared."], "caution": "Some of these results are doubtful; see the notes after them.", "values": {"formation_energy_eV_per_atom": -0.112, "energy_above_hull_meV_per_atom": 195, "cohesive_energy_eV_per_atom": 3.6, "band_gap_eV": 0.0, "states_at_fermi_level_per_eV_per_atom": 0.39, "unenhanced_sommerfeld_coefficient_mJ_per_K2_per_mol_of_atoms": 0.92, "density_g_per_cm3": 15.5, "volume_Å3_per_atom": 19.39, "magnetic_order": "ferromagnetic", "kind_of_order_is_decided_in_this_method": false, "net_moment_μB_per_formula_unit": 0.93, "formation_energy_with_spin_orbit_eV_per_atom": -0.119, "band_gap_with_spin_orbit_eV": 0.0, "states_at_fermi_level_with_spin_orbit_per_eV_per_atom": 0.4, "dimensions_of_bonding": 3, "is_polar": false, "nearest_neighbours_Å": {"Au–Au": 2.7, "Sc–Au": 3.1}, "neighbours": {"Sc": "12 Au (3 at 3.10, 3 at 3.17 and 6 at 3.21 Å) and 1 Sc at 3.20 Å", "Au1": "13 Au (4 at 2.89, 3 at 2.91 and 6 at 3.57 Å)", "Au2": "10 Au (4 at 2.76, 4 at 2.87 and 2 at 2.89 Å)", "Au3": "11 Au at 2.81 to 3.57 Å and 2 Sc at 3.21 Å", "Au4": "9 Au at 2.70 to 2.91 Å and 2 Sc at 3.10 and 3.17 Å"}, "lowest_mixture_of_other_formulas": [{"formula": "ScAu4", "space_group": "I4/m", "share_of_atoms": 0.526, "formation_energy_eV_per_atom": -0.582, "structure_is_from": "the Materials Project"}, {"formula": "Au", "share_of_atoms": 0.474}], "energy_above_that_mixture_meV_per_atom": 195}, "structure": {"cell": {"a": 9.491, "c": 14.165}, "sites": [["Sc", "6c", 0, 0, 0.387], ["Au", "6c", 0, 0, 0.1019], ["Au", "9d", 0.5, 0, 0.5], ["Au", "18f", 0.344, 0, 0], ["Au", "18h", 0.1642, 0.8358, 0.505]], "relaxed_in": "r²SCAN", "before_relaxation": {"source": "a guess, made by putting other elements into a known structure and scaling its cell", "space_group": "R-3m", "cell": {"a": 9.383, "c": 13.915}, "sites": [["Sc", "6c", 0, 0, 0.3352], ["Au", "6c", 0, 0, 0.1023], ["Au", "9d", 0.5, 0, 0.5], ["Au", "18f", 0.304, 0, 0], ["Au", "18h", 0.1618, 0.8382, 0.4829]]}}, "notes_on_the_results": {"notes": ["The crystal's relaxation moved far from the starting structure.", "Started from a learned potential's guess instead, DFT relaxes the crystal into another form, which isn't clearly lower.", "The magnetic order is undecided, since the lowest states are too close to rank with confidence. DFT often gives a metal weak moments that the real one lacks, so this one's may not be real."]}, "run_times": {"relaxation_and_ground_state": ["The learned potential PET-MAD, first guess at the structure, which DFT may not use (19 atoms): 13 s on 4 vCPUs (Intel Xeon).", "r²SCAN single point, 6 runs (19 atoms): from 21 s (108 k-points, light settings) to 40 s (128 k-points, light settings) on 4 vCPUs (Intel Xeon), summing to 3.0 min.", "r²SCAN single point, 24 runs: from 11 s (19 atoms, 108 k-points, spin-polarised, light settings) to 7.5 min (38 atoms, 64 k-points, spin-polarised, light settings) on 16 vCPUs (Intel Xeon), summing to 32 min.", "r²SCAN relaxation, 9 runs: from 18 s (19 atoms, 50 k-points, 8 steps) to 3.5 min (38 atoms, 4×4×4 k-mesh, spin-polarised, 6 steps) on 16 vCPUs (Intel Xeon), summing to 10 min.", "r²SCAN single point with band energies (19 atoms, 7×7×7 k-mesh, bands at 101 k-points, spin-polarised): 56 s on 16 vCPUs (Intel Xeon).", "r²SCAN single point with density of states (19 atoms, 50 k-points, 400-point k-mesh for the density of states, spin-polarised): 21 s on 16 vCPUs (Intel Xeon).", "r²SCAN+SOC single point with density of states (19 atoms, 50 k-points, 400-point k-mesh for the density of states): 73 s on 16 vCPUs (Intel Xeon).", "Together these used 12 vCPU-hours."]}}